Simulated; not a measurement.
{"formula": "TaV3C2", "space_group": "Imma", "property": "relaxed structure and formation energy", "method": {"name": "r²SCAN", "program": "dft", "known_error": "On alloys and other crystals with few anions or none in our tests, it missed measured formation enthalpies by 0.05 eV per atom and volumes by 1.5% on average. Its competing phases and elements may have used any of our builds. Put on one zero, their energies agreed within 0.13 meV per atom in nine of ten, but about one magnetic run in fifty ended in another state."}, "notes": ["A learned potential took the relaxation's first steps, and DFT finished it. No distortion of lower symmetry was looked for, except any that an order of spins or orbitals brings, so the crystal may be unstable against one.", "The values with spin–orbit coupling rest on a further run, with no atom moved. All the others leave it out.", "The hull is built from a list of measured and predicted phases of these elements, in the same method. Most of those were relaxed by a learned potential and then loosely by DFT, which in a few left the potential's cell as it was.", "In our tests the cohesive energies of 22 transition metals missed by 0.4 eV per atom on average, and a compound carries its elements' errors in proportion.", "The states at the Fermi level are averaged over about 0.1 eV.", "A label such as V1 counts that element's sites, in the structure's order.", "The formation energy is relative to bcc Ta, bcc V and graphite.", "Our list of phases has no other structure of this formula, so none was compared."], "values": {"formation_energy_eV_per_atom": -0.498, "energy_above_hull_meV_per_atom": 106, "cohesive_energy_eV_per_atom": 6.7, "band_gap_eV": 0.0, "states_at_fermi_level_per_eV_per_atom": 0.65, "unenhanced_sommerfeld_coefficient_mJ_per_K2_per_mol_of_atoms": 1.53, "density_g_per_cm3": 8.39, "volume_Å3_per_atom": 11.8, "magnetic_order": "none", "formation_energy_with_spin_orbit_eV_per_atom": -0.498, "band_gap_with_spin_orbit_eV": 0.0, "states_at_fermi_level_with_spin_orbit_per_eV_per_atom": 0.65, "dimensions_of_bonding": 3, "is_polar": false, "nearest_neighbours_Å": {"V–C": 1.98, "Ta–C": 2.12}, "neighbours": {"Ta": "3 C (2 at 2.12 and 1 at 2.14 Å), 11 V at 2.86 to 3.03 Å and 2 Ta at 3.38 Å", "V1": "3 C (1 at 1.98 and 2 at 2.06 Å), 8 V (4 at 2.87 and 4 at 2.92 Å) and 3 Ta (1 at 2.88 and 2 at 3.03 Å)", "V2": "3 C (1 at 2.00 and 2 at 2.03 Å), 7 V at 2.68 to 3.03 Å and 4 Ta (2 at 2.86 and 2 at 2.91 Å)", "C1": "4 V (2 at 2.00 and 2 at 2.06 Å) and 2 Ta at 2.12 Å [CV₄Ta₂ octahedron]", "C2": "5 V (1 at 1.98 and 4 at 2.03 Å) and 1 Ta at 2.14 Å [CV₅Ta octahedron, angles 83 to 97°]"}, "lowest_mixture_of_other_formulas": [{"formula": "V2C", "space_group": "Pnma", "share_of_atoms": 0.75, "formation_energy_eV_per_atom": -0.572, "structure_is_by_analogy": true}, {"formula": "Ta2C", "space_group": "P-3m1", "share_of_atoms": 0.25, "formation_energy_eV_per_atom": -0.698, "structure_is_from": "the Materials Project"}], "energy_above_that_mixture_meV_per_atom": 106}, "structure": {"cell": {"a": 6.057, "b": 6.674, "c": 7.007}, "sites": [["Ta", "4e", 0, 0.25, 0.038], ["V", "4e", 0, 0.25, 0.4488], ["V", "8g", 0.25, 0.5492, 0.25], ["C", "4c", 0.25, 0.25, 0.25], ["C", "4e", 0, 0.25, 0.732]], "relaxed_in": "r²SCAN", "before_relaxation": {"source": "a calculated one from the Alexandria database", "space_group": "Imma", "cell": {"a": 6.074, "b": 6.723, "c": 7.055}, "sites": [["Ta", "4e", 0, 0.25, 0.0384], ["V", "4e", 0, 0.25, 0.4488], ["V", "8g", 0.25, 0.5492, 0.25], ["C", "4c", 0.25, 0.25, 0.25], ["C", "4e", 0, 0.25, 0.7328]]}}, "notes_on_the_results": {"notes": ["Through its 3 C, Ta shares an edge with 1 V, and corners with 2 Ta (Ta–C–Ta 180°) and 11 V. Through its 3 C, V1 shares an edge with 1 Ta, and corners with 3 Ta and 10 V (V–C–V 90 to 180°). Through its 3 C, V2 shares an edge with 1 V, and corners with 4 Ta and 9 V (V–C–V 90 to 180°).", "The V₂C in the mixture lies 9 meV per atom below a measured form, which is in space group Pbcn (COD 1533881).", "No lower state came from starting with parallel or opposed spins."]}, "run_times": {"relaxation_and_ground_state": ["The learned potential PET-OMat, first guess at the structure, which DFT may not use (12 atoms): 10 s on 4 vCPUs (AMD EPYC).", "r²SCAN single point, 4 runs (12 atoms, spin-polarised): from 7 s (4×4×4 k-mesh) to 25 s (6×6×6 k-mesh, light settings) on 4 vCPUs, summing to 59 s.", "r²SCAN single point, 7 runs: from 4 s (12 atoms, 6×6×6 k-mesh, light settings) to 18 s (24 atoms, 108 k-points, spin-polarised, light settings) on 16 vCPUs, summing to 79 s.", "r²SCAN relaxation, 2 runs (12 atoms): 10 s (288 k-points, 6 steps) and 10 s (9×9×9 k-mesh, 4 steps) on 16 vCPUs (AMD EPYC).", "r²SCAN single point with band energies (12 atoms, 7×7×7 k-mesh, bands at 244 k-points): 26 s on 4 vCPUs (Intel Xeon 6975P-C).", "r²SCAN single point with density of states (12 atoms, 5×5×5 k-mesh, 10×10×10 k-mesh for the density of states): 10 s on 4 vCPUs (AMD EPYC 9R45).", "r²SCAN+SOC single point with density of states (12 atoms, 5×5×5 k-mesh, 10×10×10 k-mesh for the density of states): 21 s on 16 vCPUs (Intel Xeon).", "Together these used 39 vCPU-minutes."]}}